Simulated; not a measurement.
{"material": "amorphous SiO₂/largely crystalline HfO₂ with an oxide layer of 75% Nb and 25% Sc", "family": "dipole layers between amorphous silica and largely crystalline hafnia", "design": {"dopant": "Sc", "codopant": "Nb", "share": 75}, "added_cations_1e14_per_cm2": {"Nb": 5.44, "Sc": 1.81}, "method": "Learned potentials made this structure. NEP89 quenched the two films, and PET-MAD relaxed them, and then, with every mass set to 25 u, melted the middle of the stack at 5000 K, held it at 3200 K for 4.5 ps, cooled it to 1400 K in 9 ps and then to 100 K, and relaxed it. r²SCAN at 500 eV (PAW, Γ point, dipole correction) then relaxed it for up to 12 steps, towards 0.12 eV/Å. Atoms tagged 0 stayed where the potentials put them, and those tagged 2 moved as one body. The undoped stacks' and crystalline oxides' values were calculated beforehand in the DFT code, with the same PAW files. A threshold shift is the vacuum step of a blank, which is the same stack with a layer of HfO₂, less this stack's.", "check_against_measurements": "This method missed its check: for six elements, differences between mean shifts were 0.32 V off, where 0.25 was allowed and predicting no change gives 0.44. That supports a large change's direction, and not its size. The other quantities are unchecked. No measured shift was compared for Nb. Measured with Sc alone, in other stacks: −0.05 V for a whole film of its oxide, with fixed charge taken out (Adachi et al., ECS Transactions 11(4), 157, 2007).", "limits": "There is no silicon channel, gate metal or fixed charge, and the layer was put at the interface by hand. The potentials have no explicit long-range electrostatics. PET-MAD's energies favour large dipoles more than r²SCAN's do, so it probably exaggerates differences between layers. The slab's free faces can set its gap. The melt's height is fixed by an assumed volume for each oxide, which the added thickness mostly repeats.", "note": "This is one small glass. Its step scatters from glass to glass by 0.6 to 1.2 V, depending on the layer, so only the mean of many is a prediction. A state's shares are as the DFT code divides it among the atoms, and another division would give other shares.", "zero_of_the_shifts": "The blank only adds HfO₂ to HfO₂, which should shift nothing, yet its vacuum step lies 0.26 ± 0.05 V from that of the stack with no layer, for an unknown cause. So the zero of these shifts is unsure by about that much, and those from the blank were mostly more negative than the measured ones. This layer's mean shift is negative from the blank and positive from the stack with no layer, so the calculation doesn't show which way it moves a threshold.", "threshold_shift_of_all_cells_V": {"mean": -0.205, "standard_error": 0.066, "cells": 126, "mean_from_the_stack_with_no_layer": 0.056}, "r2SCAN": {"vacuum_step_hafnia_less_silica_eV": -0.975, "slab_gap_eV": 2.198, "highest_filled_state_shares": {"Si": 0.0, "O": 0.94, "Hf": 0.06, "Nb": 0.0, "Sc": 0.0}, "lowest_empty_state_shares": {"Si": 0.01, "O": 0.34, "Hf": 0.01, "Nb": 0.61, "Sc": 0.02}, "threshold_shift_V": -1.33, "largest_force_left_eV_per_angstrom": 0.119, "dopants": {"Nb": {"effective_coordination_number": 5.05, "oxygen_bond_angstrom": 1.948, "share_of_its_oxygens_on_Si": 0.39, "share_of_its_oxygens_on_Hf": 0.58}, "Sc": {"effective_coordination_number": 4.24, "oxygen_bond_angstrom": 2.037, "share_of_its_oxygens_on_Si": 0.4, "share_of_its_oxygens_on_Hf": 0.4}}, "Si_O_Si_bridges": 42, "oxygens_on_one_Si": 13, "O_O_bonds": 0}, "structure_from_the_learned_potentials": {"cell_angstrom": [10.5, 10.5, 30.0], "elements": "Si O Si Si Si O O Si O O Si O O O O O Si O Si O O O O Si O Si Si O O O O Si O O O Si Si Si O O O Si Si Si Si O Si O O O O O O Si O O Si O O O O O O O O O Si O O Si O O Hf Hf O O O O Hf O Hf O O O O O O O Hf O O O O Hf Hf O O O Hf Hf O O Hf Hf O O O Hf O O O O O O O Hf Hf O Hf O O O O O O O O Hf O Hf O Hf Hf O O Hf O Hf O Hf O Hf Hf O O O O O O Nb O O Nb O Sc Nb O O O Sc O Nb O O O Nb O O Nb O", "tags": "00010100000110000111010101100011010000111011011010101100001101001110101121222121112211121121222212212221221122112221221111221112121121122122111111111111111111111111111111", "positions_angstrom": [[4.517, 4.554, 6.479], [3.075, 4.313, 7.173], [4.161, 9.939, 6.496], [5.27, 9.583, 10.926], [8.043, 7.101, 6.562], [4.53, 0.449, 10.429], [4.951, 3.144, 5.823], [3.866, 0.668, 8.977], [1.1, 3.578, 8.839], [8.564, 9.489, 8.928], [5.426, 1.963, 6.84], [8.769, 10.098, 11.638], [9.786, 1.674, 12.648], [9.339, 2.092, 8.568], [1.422, 2.11, 6.732], [8.844, 5.83, 5.966], [1.598, 0.598, 7.313], [5.587, 9.821, 12.494], [2.563, 2.403, 13.167], [6.678, 9.07, 10.346], [9.036, 8.365, 6.624], [3.329, 5.935, 11.57], [6.899, 2.22, 7.405], [7.292, 8.16, 15.962], [2.257, 0.732, 8.791], [4.651, 6.839, 11.176], [8.297, 9.092, 10.459], [7.51, 6.721, 8.06], [4.508, 1.939, 8.194], [8.569, 0.456, 6.671], [0.624, 6.227, 11.663], [9.697, 6.916, 12.105], [5.689, 4.797, 7.586], [1.812, 5.314, 13.844], [2.621, 10.382, 6.277], [6.006, 6.187, 8.358], [9.541, 4.578, 6.681], [8.461, 1.982, 7.186], [5.414, 7.18, 12.611], [5.555, 6.164, 9.969], [9.067, 7.712, 10.841], [9.264, 9.726, 7.46], [0.805, 4.254, 14.718], [2.021, 6.277, 12.511], [1.624, 3.633, 7.286], [3.834, 3.302, 13.703], [9.818, 0.068, 12.788], [5.227, 0.574, 6.025], [4.211, 8.353, 10.702], [0.638, 4.596, 6.422], [10.168, 4.026, 13.454], [5.017, 7.252, 7.638], [3.742, 5.747, 20.435], [5.468, 8.558, 13.513], [9.304, 4.631, 8.315], [4.519, 5.859, 5.488], [5.155, 7.275, 6.011], [0.322, 10.137, 7.505], [0.848, 10.078, 12.508], [3.09, 0.893, 13.062], [6.736, 7.377, 5.627], [2.288, 7.818, 12.954], [4.384, 8.617, 5.59], [4.37, 9.854, 8.136], [8.574, 5.988, 12.742], [9.806, 3.552, 10.791], [10.454, 3.043, 12.176], [8.979, 3.137, 6.164], [1.591, 2.89, 11.969], [10.008, 3.449, 9.2], [1.755, 4.333, 16.201], [8.891, 2.308, 18.504], [3.629, 2.928, 22.992], [0.015, 3.709, 17.759], [8.872, 1.518, 22.506], [3.631, 1.556, 24.466], [1.881, 4.046, 22.689], [3.134, 2.999, 20.794], [0.13, 2.932, 22.987], [7.273, 2.641, 20.796], [5.573, 1.26, 20.353], [10.031, 4.573, 15.783], [5.377, 1.518, 22.506], [3.626, 6.816, 24.437], [1.613, 2.701, 14.522], [3.549, 8.337, 20.715], [5.499, 7.959, 19.068], [1.884, 9.303, 22.678], [5.6, 6.389, 20.345], [3.384, 7.923, 17.699], [7.129, 4.377, 24.51], [8.869, 10.402, 18.843], [3.626, 4.374, 24.512], [0.132, 8.186, 22.958], [5.377, 5.524, 24.075], [8.878, 4.043, 22.695], [10.399, 8.052, 20.882], [3.635, 9.612, 24.496], [8.882, 0.262, 24.083], [0.067, 8.93, 19.133], [5.377, 4.044, 22.7], [0.131, 4.376, 24.504], [7.132, 8.183, 22.962], [2.169, 6.401, 17.294], [0.128, 6.816, 24.43], [5.375, 6.771, 22.484], [5.8, 2.444, 18.738], [9.182, 6.38, 20.426], [5.386, 9.301, 22.68], [1.881, 6.776, 22.479], [9.272, 4.831, 18.848], [5.253, 3.245, 16.157], [7.126, 1.558, 24.467], [0.133, 9.614, 24.496], [0.131, 1.557, 24.457], [9.058, 1.326, 20.439], [3.633, 8.184, 22.959], [7.126, 6.816, 24.438], [7.37, 3.938, 19.056], [7.569, 9.4, 16.955], [5.783, 5.202, 18.595], [10.17, 7.816, 13.436], [8.873, 6.773, 22.48], [7.136, 9.613, 24.501], [3.947, 5.327, 16.292], [1.316, 2.107, 18.412], [0.223, 5.364, 20.996], [1.881, 5.524, 24.068], [7.148, 0.076, 20.552], [7.126, 2.93, 22.993], [6.341, 7.126, 16.715], [7.221, 9.018, 19.193], [8.879, 5.524, 24.07], [0.994, 7.324, 18.522], [7.345, 5.32, 20.561], [5.384, 0.262, 24.084], [1.885, 1.52, 22.504], [1.53, 0.714, 16.909], [8.881, 9.301, 22.678], [1.884, 0.262, 24.082], [7.172, 7.872, 20.875], [1.862, 1.375, 20.311], [2.063, 4.82, 20.598], [3.694, 0.426, 20.318], [10.301, 1.786, 16.441], [7.278, 1.374, 16.346], [0.246, 0.12, 20.446], [7.522, 4.274, 16.993], [0.146, 2.626, 20.844], [8.808, 0.737, 17.067], [6.583, 5.288, 14.774], [1.626, 9.9, 15.139], [2.464, 9.621, 13.526], [9.469, 10.138, 14.34], [8.49, 5.296, 14.536], [3.839, 9.098, 19.12], [6.718, 8.57, 14.518], [10.323, 9.727, 16.895], [1.6, 4.777, 18.598], [5.415, 1.446, 17.11], [3.319, 1.668, 16.427], [5.988, 5.238, 16.548], [1.081, 7.288, 15.801], [5.376, 10.381, 18.549], [8.825, 7.804, 18.866], [3.499, 3.52, 15.582], [4.128, 8.97, 14.334], [8.728, 7.382, 15.629], [10.299, 8.475, 15.201], [2.019, 10.077, 18.517]]}, "structure_after_r2SCAN": {"cell_angstrom": [10.5, 10.5, 30.0], "elements": "Si O Si Si Si O O Si O O Si O O O O O Si O Si O O O O Si O Si Si O O O O Si O O O Si Si Si O O O Si Si Si Si O Si O O O O O O Si O O Si O O O O O O O O O Si O O Si O O Hf Hf O O O O Hf O Hf O O O O O O O Hf O O O O Hf Hf O O O Hf Hf O O Hf Hf O O O Hf O O O O O O O Hf Hf O Hf O O O O O O O O Hf O Hf O Hf Hf O O Hf O Hf O Hf O Hf Hf O O O O O O Nb O O Nb O Sc Nb O O O Sc O Nb O O O Nb O O Nb O", "tags": "00010100000110000111010101100011010000111011011010101100001101001110101121222121112211121121222212212221221122112221221111221112121121122122111111111111111111111111111111", "positions_angstrom": [[4.517, 4.554, 6.479], [3.075, 4.313, 7.173], [4.161, 9.939, 6.496], [5.214, 9.486, 10.837], [8.043, 7.101, 6.562], [4.53, 0.405, 10.412], [4.951, 3.144, 5.823], [3.866, 0.668, 8.977], [1.1, 3.578, 8.839], [8.564, 9.489, 8.928], [5.426, 1.963, 6.84], [8.604, 9.871, 11.638], [9.597, 1.506, 12.487], [9.339, 2.092, 8.568], [1.422, 2.11, 6.732], [8.844, 5.83, 5.966], [1.598, 0.598, 7.313], [5.592, 9.688, 12.388], [2.49, 2.212, 12.954], [6.578, 8.932, 10.186], [9.036, 8.365, 6.624], [3.213, 5.826, 11.405], [6.899, 2.22, 7.405], [7.241, 7.988, 15.788], [2.257, 0.732, 8.791], [4.537, 6.754, 11.094], [8.192, 8.939, 10.387], [7.51, 6.721, 8.06], [4.508, 1.939, 8.194], [8.569, 0.456, 6.671], [0.505, 6.096, 11.535], [9.575, 6.763, 12.01], [5.689, 4.797, 7.586], [1.731, 5.117, 13.671], [2.621, 10.382, 6.277], [6.006, 6.187, 8.358], [9.541, 4.578, 6.681], [8.461, 1.982, 7.186], [5.285, 7.05, 12.523], [5.514, 6.119, 9.935], [8.908, 7.524, 10.733], [9.264, 9.726, 7.46], [0.751, 4.067, 14.584], [1.909, 6.12, 12.366], [1.624, 3.633, 7.286], [3.764, 3.131, 13.434], [9.675, -0.091, 12.73], [5.227, 0.574, 6.025], [4.102, 8.29, 10.65], [0.638, 4.596, 6.422], [10.091, 3.802, 13.386], [5.017, 7.252, 7.638], [3.663, 5.634, 20.144], [5.39, 8.434, 13.398], [9.304, 4.631, 8.315], [4.519, 5.859, 5.488], [5.155, 7.275, 6.011], [0.322, 10.137, 7.505], [0.712, 9.958, 12.422], [3.025, 0.711, 12.839], [6.736, 7.377, 5.627], [2.164, 7.641, 12.864], [4.384, 8.617, 5.59], [4.37, 9.854, 8.136], [8.527, 5.792, 12.7], [9.71, 3.518, 10.764], [10.336, 2.855, 12.084], [8.979, 3.137, 6.164], [1.453, 2.666, 11.801], [10.008, 3.449, 9.2], [1.715, 4.107, 16.022], [8.828, 2.17, 18.233], [3.555, 2.766, 22.73], [-0.027, 3.548, 17.578], [8.798, 1.355, 22.244], [3.557, 1.394, 24.204], [1.808, 3.884, 22.428], [3.056, 2.866, 20.544], [0.056, 2.769, 22.725], [7.207, 2.492, 20.525], [5.525, 1.116, 20.081], [10.0, 4.433, 15.667], [5.304, 1.355, 22.244], [3.553, 6.653, 24.175], [1.587, 2.507, 14.338], [3.445, 8.216, 20.463], [5.425, 7.817, 18.863], [1.81, 9.14, 22.416], [5.533, 6.231, 20.101], [3.34, 7.755, 17.442], [7.056, 4.214, 24.248], [8.803, 10.275, 18.584], [3.552, 4.211, 24.25], [0.059, 8.024, 22.696], [5.304, 5.362, 23.814], [8.804, 3.881, 22.433], [10.317, 7.902, 20.63], [3.562, 9.45, 24.234], [8.809, 0.099, 23.822], [0.001, 8.794, 18.903], [5.304, 3.882, 22.438], [0.058, 4.214, 24.243], [7.058, 8.02, 22.7], [2.112, 6.246, 17.112], [0.055, 6.654, 24.168], [5.301, 6.609, 22.222], [5.773, 2.281, 18.452], [9.096, 6.229, 20.168], [5.313, 9.138, 22.419], [1.808, 6.613, 22.218], [9.193, 4.689, 18.604], [5.204, 3.101, 15.897], [7.053, 1.396, 24.205], [0.06, 9.451, 24.234], [0.058, 1.395, 24.195], [9.002, 1.188, 20.175], [3.56, 8.021, 22.698], [7.053, 6.654, 24.176], [7.31, 3.792, 18.782], [7.517, 9.264, 16.726], [5.692, 5.026, 18.35], [10.03, 7.752, 13.264], [8.8, 6.61, 22.219], [7.062, 9.45, 24.239], [3.862, 5.168, 16.023], [1.277, 1.953, 18.187], [0.133, 5.222, 20.754], [1.807, 5.362, 23.807], [7.073, -0.082, 20.295], [7.053, 2.767, 22.731], [6.272, 6.999, 16.572], [7.156, 8.868, 18.942], [8.805, 5.361, 23.809], [0.959, 7.195, 18.315], [7.269, 5.15, 20.301], [5.311, 0.099, 23.823], [1.812, 1.357, 22.242], [1.506, 0.578, 16.682], [8.808, 9.139, 22.417], [1.811, 0.1, 23.82], [7.133, 7.7, 20.612], [1.818, 1.227, 20.072], [1.988, 4.712, 20.399], [3.645, 0.293, 20.048], [10.271, 1.613, 16.197], [7.251, 1.237, 16.065], [0.192, -0.018, 20.188], [7.463, 4.185, 16.681], [0.072, 2.484, 20.577], [8.763, 0.574, 16.784], [6.445, 5.252, 14.558], [1.574, 9.737, 14.974], [2.368, 9.46, 13.347], [9.36, 10.035, 14.301], [8.371, 5.041, 14.476], [3.772, 8.952, 18.867], [6.668, 8.401, 14.354], [10.275, 9.533, 16.701], [1.525, 4.634, 18.401], [5.379, 1.274, 16.836], [3.291, 1.513, 16.2], [5.877, 5.127, 16.326], [1.005, 7.09, 15.597], [5.311, 10.231, 18.274], [8.766, 7.667, 18.601], [3.46, 3.365, 15.326], [4.048, 8.867, 14.188], [8.666, 7.188, 15.479], [10.224, 8.294, 15.072], [1.978, 9.923, 18.256]]}, "run_times": ["melt and quench of 2 cells with the learned potential PET-MAD, 64 runs (170 atoms): 2,147 to 6,907 s each on 4 vCPUs (AMD EPYC, Intel Xeon).", "r²SCAN relaxation, 126 runs (170 atoms): 148 to 974 s each on 16 vCPUs (AMD EPYC, Intel Xeon).", "HSE06 single point, 4 runs (170 atoms): 543 to 800 s each on 16 vCPUs (AMD EPYC, Intel Xeon)."]}